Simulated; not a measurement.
{"formula": "C10H15CaNO9P2", "space_group": "P-1", "property": "surface energy and band edges", "of": {"face": "(0 1 -1)", "termination": "H (out of C2H), with O at 0.20 Å, H (out of C2H) at 0.55 Å, HO (out of CH3O2) at 0.84 Å, P at 1.31 Å, C2H (out of C3H2) at 1.65 Å, H (out of CH2) at 1.92 Å, N at 2.42 Å, H at 2.51 Å, CH2O (out of CH3O2) at 2.66 Å, 2 C (out of C2H) at 2.95 Å, 2 C (out of C2H) at 3.56 Å and C2H3 at 3.81 Å beneath it as cut"}, "method": {"name": "r²SCAN+rVV10 on a slab", "program": "dft"}, "notes": ["The cut isn't flat, but goes round some atoms.", "The cut breaks 2.0 Ca–O (2.29 Å) bonds per nm², besides 3.9 H···O (1.51 to 1.86 Å) hydrogen bonds, for the two new faces together.", "The slab is bare and stoichiometric. A learned potential (PET-OMat) chose its cut and starting positions, from which r²SCAN+rVV10 relaxed it, with its middle held.", "The remaining notes are on the crystal's structure and ground state.", "The gap in r²SCAN+rVV10 is typically 20 to 30% too narrow, by our tests."], "caution": "Some of these results are doubtful; see the notes after them.", "values": {"surface_energy_J_per_m2": null, "ionisation_energy_eV": null, "electron_affinity_eV": null}, "structure": {"cell": {"a": 6.956, "b": 7.912, "c": 13.991, "alpha": 99.38, "beta": 94.17, "gamma": 101.75}, "sites": [["Ca", "2i", 0.0899, 0.248, 0.3842], ["C", "2i", 0.0251, 0.7415, 0.953], ["C", "2i", 0.0265, 0.2061, 0.9539], ["C", "2i", 0.098, 0.7926, 0.1277], ["C", "2i", 0.1132, 0.2718, 0.135], ["C", "2i", 0.2054, 0.6934, 0.9423], ["C", "2i", 0.273, 0.7343, 0.1173], ["C", "2i", 0.3279, 0.6888, 0.0242], ["C", "2i", 0.3962, 0.7092, 0.2041], ["C", "2i", 0.4223, 0.1634, 0.6312], ["C", "2i", 0.43, 0.9726, 0.7586], ["P", "2i", 0.1742, 0.2043, 0.6426], ["P", "2i", 0.427, 0.7691, 0.6722], ["O", "2i", 0.038, 0.0468, 0.6657], ["O", "2i", 0.0586, 0.2764, 0.217], ["O", "2i", 0.1211, 0.2638, 0.5495], ["O", "2i", 0.1839, 0.5604, 0.4194], ["O", "2i", 0.1918, 0.3567, 0.7326], ["O", "2i", 0.2326, 0.7165, 0.6078], ["O", "2i", 0.2976, 0.2838, 0.1177], ["O", "2i", 0.3931, 0.1807, 0.3802], ["O", "2i", 0.4492, 0.6343, 0.7378], ["N", "2i", 0.4646, 0.8731, 0.2809], ["H", "2i", 0.0552, 0.8327, 0.1993], ["H", "2i", 0.0655, 0.6083, 0.4131], ["H", "2i", 0.1654, 0.1662, 0.946], ["H", "2i", 0.2456, 0.6552, 0.8698], ["H", "2i", 0.2875, 0.4713, 0.7292], ["H", "2i", 0.2301, 0.6081, 0.4888], ["H", "2i", 0.2827, 0.9904, 0.7726], ["H", "2i", 0.3134, 0.6122, 0.2418], ["H", "2i", 0.3427, 0.912, 0.3073], ["H", "2i", 0.4086, 0.0498, 0.5732], ["H", "2i", 0.3945, 0.3129, 0.1818], ["H", "2i", 0.4659, 0.6472, 0.0155], ["H", "2i", 0.4715, 0.3332, 0.8172], ["H", "2i", 0.4845, 0.724, 0.3908], ["H", "2i", 0.5152, 0.9708, 0.8269]], "relaxed_in": "r²SCAN+rVV10", "starting_structure": "a measured one from the Crystallography Open Database", "slab": {"atoms": 228, "thickness_A": 21.7, "surface_cell": {"a": 6.96, "b": 14.91, "gamma": 79.8}}}, "ground_state": {"method": "r²SCAN+rVV10", "program": "dft", "energy_above_hull_meV_per_atom": 156, "magnetic_order": "none"}, "notes_on_the_results": {"notes": ["More than 3.5 Å below the face, neighbouring atoms move 1.7 Å against each other as the slab relaxes, so it may no longer be a piece of this crystal. So its figures are unreliable, and none is given as a value."], "on_the_method": {"known_error": "None applies, since it gives no value."}}, "run_times": {"this_property": ["The learned potential PET-OMat, first guess at the structure, which DFT may not use (76 atoms): 30 s on 4 vCPUs (Intel Xeon).", "The learned potential PET-OMat, screening and relaxations of candidate slabs, 5 runs: from 9 s (at most 128 atoms) to 28 min (at most 200 atoms, 10 faces) on 16 vCPUs (AMD EPYC), summing to 46 min.", "r²SCAN+rVV10 relaxation in a fixed cell, 8 runs (cell with vacuum): from 54 s (76 atoms, 9 k-points, 8 steps) to 4.5 min (228 atoms, 6 k-points, 9 steps) on 16 vCPUs, summing to 18 min.", "r²SCAN+rVV10 single point, 14 runs: from 12 s (76 atoms, 18 k-points) to 78 s (228 atoms, 6 k-points, cell with vacuum) on 16 vCPUs, summing to 10 min.", "r²SCAN+rVV10 single point with band energies, 6 runs: from 10 s (76 atoms, 12 k-points, bands at 1 k-point) to 2.1 min (228 atoms, 6 k-points, bands at 17 k-points, cell with vacuum) on 16 vCPUs, summing to 7.7 min.", "HSE06 single point with band energies (76 atoms, 8 k-points, bands at 1 k-point): 61 s on 32 vCPUs (Intel Xeon).", "HSE06 single point, 3 runs (cell with vacuum): from 49 s (76 atoms, 4 k-points) to 70 s (152 atoms, 2 k-points) on 16 vCPUs, summing to 3.1 min.", "Together these used 23 vCPU-hours.", "These runs were for 4 cuts of its faces together."]}}